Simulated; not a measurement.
{"material": "amorphous SiO₂/largely crystalline HfO₂ with an oxide layer of 50% In and 50% U", "family": "dipole layers between amorphous silica and largely crystalline hafnia", "design": {"dopant": "U", "codopant": "In", "share": 50}, "added_cations_1e14_per_cm2": {"In": 3.63, "U": 3.63}, "method": "Learned potentials made this structure. NEP89 quenched the two films, and PET-MAD relaxed them, and then, with every mass set to 25 u, melted the middle of the stack at 5000 K, held it at 3200 K for 4.5 ps, cooled it to 1400 K in 9 ps and then to 100 K, and relaxed it. r²SCAN at 500 eV (PAW, Γ point, dipole correction) then relaxed it for up to 12 steps, towards 0.12 eV/Å. Atoms tagged 0 stayed where the potentials put them, and those tagged 2 moved as one body. The undoped stacks' and crystalline oxides' values were calculated beforehand in the DFT code, with the same PAW files. A threshold shift is the vacuum step of a blank, which is the same stack with a layer of HfO₂, less this stack's.", "check_against_measurements": "This method missed its check: for six elements, differences between mean shifts were 0.32 V off, where 0.25 was allowed and predicting no change gives 0.44. That supports a large change's direction, and not its size. The other quantities are unchecked. No measured shift was compared for In. No measured shift was compared for U.", "limits": "There is no silicon channel, gate metal or fixed charge, and the layer was put at the interface by hand. The potentials have no explicit long-range electrostatics. PET-MAD's energies favour large dipoles more than r²SCAN's do, so it probably exaggerates differences between layers. The slab's free faces can set its gap. The melt's height is fixed by an assumed volume for each oxide, which the added thickness mostly repeats.", "note": "This is one small glass. Its step scatters from glass to glass by 0.6 to 1.2 V, depending on the layer, so only the mean of many is a prediction. A state's shares are as the DFT code divides it among the atoms, and another division would give other shares.", "zero_of_the_shifts": "The blank only adds HfO₂ to HfO₂, which should shift nothing, yet its vacuum step lies 0.26 ± 0.05 V from that of the stack with no layer, for an unknown cause. So the zero of these shifts is unsure by about that much, and those from the blank were mostly more negative than the measured ones. This layer's mean shift is negative from the blank and positive from the stack with no layer, so the calculation doesn't show which way it moves a threshold.", "threshold_shift_of_all_cells_V": {"mean": -0.14, "standard_error": 0.062, "cells": 125, "mean_from_the_stack_with_no_layer": 0.115}, "r2SCAN": {"vacuum_step_hafnia_less_silica_eV": -1.73, "slab_gap_eV": 1.837, "highest_filled_state_shares": {"O": 0.88, "Si": 0.0, "Hf": 0.01, "In": 0.03, "U": 0.08}, "lowest_empty_state_shares": {"O": 0.1, "Si": 0.0, "Hf": 0.0, "In": 0.0, "U": 0.89}, "threshold_shift_V": -0.175, "largest_force_left_eV_per_angstrom": 0.759, "dopants": {"In": {"effective_coordination_number": 3.62, "oxygen_bond_angstrom": 2.044, "share_of_its_oxygens_on_Si": 0.36, "share_of_its_oxygens_on_Hf": 0.29}, "U": {"effective_coordination_number": 4.23, "oxygen_bond_angstrom": 1.99, "share_of_its_oxygens_on_Si": 0.06, "share_of_its_oxygens_on_Hf": 0.47}}, "Si_O_Si_bridges": 43, "oxygens_on_one_Si": 10, "O_O_bonds": 0}, "structure_from_the_learned_potentials": {"cell_angstrom": [10.5, 10.5, 30.0], "elements": "O O O O O Si O Si O O O O Si O Si O Si O Si O O O O Si O Si Si Si O Si O O O Si O Si Si O Si Si O O Si O O Si O Si O O O O O O O Si Si O O O O Si O O O O O O Si O O Si O Hf O O O O Hf Hf O O Hf O O Hf O O Hf O Hf O O O O O Hf O Hf O O O O O O O Hf O O O Hf Hf Hf O O Hf O Hf Hf O O O Hf Hf Hf O O O O O O Hf Hf Hf O O Hf O O O O O O Hf O In U O O O O U O O O In U O O O In O O In O O O O O U", "tags": "00010111010101100110000000010110111000000010110111001100010111111011110112222121121122112121222212112222122121122112121222111122211211121111121211111111111111111111111111", "positions_angstrom": [[1.98, 3.914, 8.021], [7.871, 2.614, 8.139], [5.545, 5.747, 6.643], [5.262, 8.046, 10.51], [4.013, 0.08, 6.063], [2.167, 1.933, 11.856], [3.498, 5.498, 10.154], [7.536, 5.402, 10.816], [9.98, 6.447, 5.261], [5.91, 3.354, 13.79], [4.756, 4.007, 8.411], [6.187, 1.085, 11.649], [0.583, 4.335, 8.751], [7.111, 9.764, 9.854], [4.058, 8.636, 11.428], [0.914, 9.46, 9.001], [7.845, 2.907, 6.524], [6.918, 5.32, 12.331], [2.128, 10.377, 9.6], [8.814, 4.104, 6.003], [8.344, 1.584, 5.689], [6.611, 7.559, 8.32], [1.002, 4.284, 5.608], [5.262, 9.753, 6.679], [1.362, 9.98, 6.487], [8.335, 0.04, 6.211], [10.143, 5.045, 6.102], [7.346, 5.485, 16.577], [5.351, 8.254, 6.056], [3.017, 6.298, 13.258], [6.782, 5.27, 19.924], [2.798, 0.661, 8.315], [8.457, 6.723, 10.748], [7.503, 0.343, 11.028], [2.425, 3.23, 10.92], [9.176, 7.733, 5.9], [5.084, 4.227, 6.841], [10.095, 8.07, 7.196], [2.203, 3.553, 6.433], [0.196, 9.522, 7.552], [6.27, 3.27, 6.273], [4.989, 9.603, 8.266], [5.012, 0.698, 12.721], [9.394, 0.018, 7.466], [8.504, 1.452, 10.396], [4.886, 4.678, 9.886], [2.123, 1.965, 6.128], [2.22, 4.819, 10.918], [0.304, 0.264, 14.977], [2.019, 5.334, 12.421], [6.756, 10.362, 6.55], [8.835, 9.25, 5.282], [3.249, 7.583, 12.305], [4.723, 9.62, 12.509], [10.26, 2.956, 8.924], [2.582, 0.539, 6.715], [6.294, 7.138, 6.773], [3.118, 9.364, 10.353], [7.734, 7.048, 6.092], [2.124, 6.675, 14.569], [8.365, 4.076, 10.37], [5.554, 4.498, 12.743], [6.27, 5.507, 9.801], [8.636, 5.616, 17.584], [1.608, 0.85, 10.768], [10.331, 5.324, 7.704], [5.062, 3.85, 11.301], [0.866, 5.155, 10.099], [8.739, 2.765, 9.49], [1.098, 2.219, 12.987], [3.7, 4.014, 6.025], [5.998, 8.747, 9.243], [3.623, 1.474, 12.452], [1.924, 7.326, 23.211], [5.422, 0.644, 24.739], [0.174, 0.957, 22.912], [5.421, 3.451, 24.676], [3.567, 2.43, 18.836], [8.925, 2.076, 23.206], [5.487, 1.146, 19.086], [0.507, 4.147, 15.713], [1.922, 0.644, 24.734], [3.512, 3.484, 20.584], [0.166, 7.078, 19.306], [5.425, 8.704, 24.685], [5.425, 7.328, 23.215], [1.978, 9.578, 17.184], [5.985, 6.095, 17.231], [3.675, 9.992, 24.31], [1.978, 7.609, 21.084], [0.176, 9.994, 24.308], [3.951, 5.112, 19.464], [3.673, 0.958, 22.918], [8.924, 5.891, 24.736], [5.419, 5.89, 24.738], [7.178, 8.736, 22.733], [8.87, 0.815, 19.16], [0.174, 6.21, 22.916], [6.672, 2.337, 15.292], [5.394, 7.642, 21.017], [1.922, 5.89, 24.732], [3.673, 6.211, 22.916], [1.92, 3.451, 24.671], [7.173, 6.212, 22.923], [1.836, 4.795, 20.908], [3.667, 3.48, 22.721], [0.171, 4.74, 24.301], [5.392, 10.275, 20.825], [0.173, 8.731, 22.73], [1.145, 4.201, 18.635], [0.29, 3.372, 20.565], [3.67, 4.74, 24.302], [5.422, 2.076, 23.209], [8.991, 0.572, 17.092], [3.899, 10.336, 18.818], [7.175, 9.994, 24.314], [5.415, 2.579, 20.887], [1.922, 2.076, 23.203], [7.093, 9.043, 20.616], [1.927, 8.702, 24.68], [8.922, 3.452, 24.675], [0.169, 3.482, 22.718], [2.076, 6.257, 19.512], [5.432, 6.532, 19.075], [0.112, 8.774, 20.555], [7.308, 2.321, 19.042], [7.172, 3.485, 22.723], [7.174, 0.961, 22.925], [8.925, 8.703, 24.688], [1.888, 10.016, 20.417], [8.899, 10.046, 20.776], [7.172, 4.741, 24.307], [7.38, 3.516, 20.607], [3.746, 9.055, 20.563], [8.873, 7.567, 21.112], [8.928, 0.645, 24.736], [8.714, 6.323, 19.416], [8.973, 2.232, 21.082], [2.321, 6.066, 17.408], [7.044, 10.315, 18.975], [9.84, 5.31, 13.485], [3.682, 8.734, 22.729], [4.416, 8.313, 15.661], [8.925, 7.33, 23.216], [5.747, 1.248, 16.919], [8.628, 8.052, 12.17], [2.308, 3.906, 17.105], [7.191, 7.696, 19.094], [1.704, 1.815, 16.933], [0.157, 1.89, 19.157], [5.533, 0.791, 14.263], [10.113, 6.262, 14.984], [7.093, 3.907, 16.32], [3.65, 7.661, 19.061], [3.563, 3.743, 15.841], [0.006, 2.462, 14.634], [9.172, 9.998, 15.411], [8.505, 1.742, 14.703], [10.495, 7.562, 16.265], [10.439, 9.857, 18.836], [2.606, 7.8, 16.316], [1.969, 2.232, 21.087], [7.418, 9.396, 15.611], [5.327, 9.985, 15.965], [7.958, 6.193, 15.25], [8.252, 10.017, 12.203], [4.444, 5.517, 13.391], [9.199, 4.65, 20.407], [9.558, 8.209, 13.94], [1.8, 0.524, 18.51]]}, "structure_after_r2SCAN": {"cell_angstrom": [10.5, 10.5, 30.0], "elements": "O O O O O Si O Si O O O O Si O Si O Si O Si O O O O Si O Si Si Si O Si O O O Si O Si Si O Si Si O O Si O O Si O Si O O O O O O O Si Si O O O O Si O O O O O O Si O O Si O Hf O O O O Hf Hf O O Hf O O Hf O O Hf O Hf O O O O O Hf O Hf O O O O O O O Hf O O O Hf Hf Hf O O Hf O Hf Hf O O O Hf Hf Hf O O O O O O Hf Hf Hf O O Hf O O O O O O Hf O In U O O O O U O O O In U O O O In O O In O O O O O U", "tags": "00010111010101100110000000010110111000000010110111001100010111111011110112222121121122112121222212112222122121122112121222111122211211121111121211111111111111111111111111", "positions_angstrom": [[1.98, 3.914, 8.021], [7.871, 2.614, 8.139], [5.545, 5.747, 6.643], [5.415, 8.163, 10.567], [4.013, 0.08, 6.063], [2.352, 1.977, 11.76], [3.594, 5.556, 10.149], [7.604, 5.433, 10.667], [9.98, 6.447, 5.261], [6.384, 3.316, 13.537], [4.756, 4.007, 8.411], [6.259, 0.952, 11.544], [0.583, 4.335, 8.751], [7.252, 9.763, 9.721], [4.098, 8.615, 11.403], [0.914, 9.46, 9.001], [7.845, 2.907, 6.524], [7.012, 5.491, 12.201], [2.2, 10.289, 9.575], [8.814, 4.104, 6.003], [8.344, 1.584, 5.689], [6.611, 7.559, 8.32], [1.002, 4.284, 5.608], [5.262, 9.753, 6.679], [1.362, 9.98, 6.487], [8.335, 0.04, 6.211], [10.143, 5.045, 6.102], [8.017, 5.418, 16.252], [5.351, 8.254, 6.056], [3.225, 6.165, 13.221], [7.828, 4.738, 19.545], [2.798, 0.661, 8.315], [8.595, 6.687, 10.489], [7.614, 0.275, 10.956], [2.599, 3.23, 10.754], [9.176, 7.733, 5.9], [5.084, 4.227, 6.841], [10.095, 8.07, 7.196], [2.203, 3.553, 6.433], [0.196, 9.522, 7.552], [6.27, 3.27, 6.273], [4.989, 9.603, 8.266], [5.088, 0.726, 12.657], [9.394, 0.018, 7.466], [8.594, 1.429, 10.391], [4.954, 4.703, 9.845], [2.123, 1.965, 6.128], [2.32, 4.809, 10.855], [0.847, 0.134, 14.538], [2.158, 5.271, 12.394], [6.756, 10.362, 6.55], [8.835, 9.25, 5.282], [3.489, 7.454, 12.308], [4.527, 9.725, 12.476], [10.26, 2.956, 8.924], [2.582, 0.539, 6.715], [6.294, 7.138, 6.773], [3.095, 9.129, 10.255], [7.734, 7.048, 6.092], [2.477, 6.555, 14.623], [8.365, 4.036, 10.372], [5.787, 4.476, 12.64], [6.331, 5.528, 9.678], [9.505, 5.524, 17.038], [1.862, 0.766, 10.795], [10.331, 5.324, 7.704], [5.23, 3.861, 11.222], [0.925, 5.136, 10.103], [8.753, 2.742, 9.479], [1.175, 2.308, 12.757], [3.7, 4.014, 6.025], [6.059, 8.783, 9.214], [3.8, 1.688, 12.483], [2.929, 6.771, 22.946], [6.427, 0.088, 24.473], [1.179, 0.402, 22.647], [6.426, 2.895, 24.411], [4.561, 1.919, 18.627], [9.93, 1.521, 22.94], [6.455, 0.673, 18.874], [1.667, 3.506, 15.708], [2.927, 0.088, 24.468], [4.489, 2.962, 20.359], [1.162, 6.557, 18.954], [6.43, 8.148, 24.419], [6.43, 6.772, 22.95], [3.005, 9.014, 16.993], [6.703, 5.94, 17.008], [4.68, 9.437, 24.045], [2.959, 7.04, 20.814], [1.181, 9.439, 24.043], [4.978, 4.62, 19.342], [4.678, 0.403, 22.653], [9.929, 5.336, 24.47], [6.424, 5.335, 24.473], [8.183, 8.18, 22.468], [9.862, 0.31, 18.877], [1.179, 5.655, 22.651], [6.916, 2.316, 15.158], [6.367, 7.112, 20.773], [2.927, 5.335, 24.466], [4.678, 5.655, 22.65], [2.925, 2.895, 24.406], [8.178, 5.656, 22.658], [2.822, 4.269, 20.728], [4.672, 2.925, 22.456], [1.176, 4.184, 24.035], [6.366, 9.734, 20.614], [1.178, 8.175, 22.465], [2.265, 3.68, 18.481], [1.299, 2.842, 20.278], [4.675, 4.185, 24.037], [6.428, 1.521, 22.944], [9.894, 0.144, 16.866], [4.882, 9.812, 18.621], [8.18, 9.438, 24.049], [6.424, 2.06, 20.63], [2.928, 1.52, 22.937], [8.088, 8.563, 20.371], [2.932, 8.146, 24.414], [9.927, 2.897, 24.409], [1.174, 2.926, 22.452], [3.042, 5.66, 19.247], [6.381, 6.046, 18.951], [1.112, 8.222, 20.281], [8.299, 1.831, 18.772], [8.177, 2.929, 22.458], [8.179, 0.406, 22.659], [9.93, 8.147, 24.422], [2.873, 9.466, 20.21], [9.909, 9.493, 20.502], [8.177, 4.186, 24.042], [8.402, 3.001, 20.332], [4.716, 8.527, 20.328], [9.906, 6.975, 20.818], [9.934, 0.089, 24.47], [9.693, 5.838, 19.093], [9.981, 1.718, 20.809], [3.415, 5.458, 17.147], [8.017, 9.84, 18.76], [10.361, 4.866, 13.994], [4.687, 8.179, 22.463], [5.299, 8.006, 15.219], [9.93, 6.774, 22.951], [6.518, 0.898, 16.774], [8.838, 7.946, 11.958], [3.342, 3.275, 16.795], [8.176, 7.205, 18.887], [2.875, 1.188, 16.686], [1.144, 1.398, 18.838], [5.767, 0.765, 14.144], [10.562, 6.432, 14.991], [7.838, 3.849, 15.99], [4.588, 7.157, 18.778], [4.995, 3.056, 15.881], [0.186, 2.739, 14.411], [9.716, 9.994, 14.966], [8.873, 1.674, 14.61], [10.65, 7.984, 15.988], [11.469, 9.363, 18.603], [3.795, 7.236, 16.27], [2.952, 1.68, 20.815], [8.0, 9.345, 15.215], [5.936, 9.774, 15.663], [8.44, 6.343, 14.976], [8.392, 9.902, 12.102], [4.608, 5.313, 13.421], [10.211, 4.104, 19.96], [10.132, 7.917, 13.493], [2.799, -0.018, 18.301]]}, "run_times": ["melt and quench of 2 cells with the learned potential PET-MAD, 64 runs (170 atoms): 2,720 to 5,560 s each on 4 vCPUs (AMD EPYC, Intel Xeon).", "r²SCAN relaxation, 128 runs (170 atoms): 458 to 3,159 s each on 16 vCPUs (AMD EPYC, Intel Xeon).", "HSE06 single point, 4 runs (170 atoms): 828 to 1,350 s each on 16 vCPUs (AMD EPYC, Intel Xeon)."]}